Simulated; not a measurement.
{"formula": "Li3Y3VS8", "space_group": "R-3m", "property": "relaxed structure and formation energy", "method": {"name": "r²SCAN", "program": "dft", "known_error": "On compounds other than oxides and halides in our tests, it missed measured formation enthalpies by 0.06 eV per atom and volumes by 1.6% on average. Its competing phases and elements may have used any of our builds. Put on one zero, their energies agreed within 0.13 meV per atom in nine of ten, but about one magnetic run in fifty ended in another state."}, "notes": ["A learned potential took the relaxation's first steps, and DFT finished it. No distortion of lower symmetry was looked for, except any that an order of spins or orbitals brings, so the crystal may be unstable against one.", "The hull is built from a list of measured and predicted phases of these elements, in the same method. Most of those were relaxed by a learned potential and then loosely by DFT, which in a few left the potential's cell as it was.", "In our tests the cohesive energies of 22 transition metals missed by 0.4 eV per atom on average, and a compound carries its elements' errors in proportion.", "A label such as S1 counts that element's sites, in the structure's order.", "Our list of phases has no other structure of this formula, so none was compared.", "Its gap is called direct or indirect in the zone of the magnetic cell, which is 4 times as large as the crystal's primitive cell and folds its bands.", "r²SCAN can choose the wrong magnetic order, or give one to a crystal that really has none."], "caution": "Some of these results are doubtful; see the notes after them.", "structure": {"cell": {"a": 7.653, "c": 18.374}, "sites": [["Li", "9d", 0.5, 0, 0.5], ["Y", "9e", 0.5, 0, 0], ["V", "3a", 0, 0, 0], ["S", "6c", 0, 0, 0.2488], ["S", "18h", 0.1503, 0.8497, 0.0776]], "relaxed_in": "r²SCAN", "before_relaxation": {"source": "a calculated one from the Alexandria database", "space_group": "R-3m", "cell": {"a": 7.655, "c": 18.439}, "sites": [["Li", "9d", 0.5, 0, 0.5], ["Y", "9e", 0.5, 0, 0], ["V", "3a", 0, 0, 0], ["S", "6c", 0, 0, 0.2482], ["S", "18h", 0.15, 0.85, 0.0779]]}}, "values": {"formation_energy_eV_per_atom": -1.849, "energy_above_hull_meV_per_atom": 59, "cohesive_energy_eV_per_atom": 4.88, "band_gap_eV": 0.64, "gap_is_direct": true, "least_direct_gap_eV": 0.64, "density_g_per_cm3": 3.18, "volume_Å3_per_atom": 20.71, "magnetic_order": "antiferromagnetic", "kind_of_order_is_decided_in_this_method": false, "net_moment_μB_per_formula_unit": 0.0, "dimensions_of_bonding": 3, "is_polar": false, "nearest_neighbours_Å": {"V–S": 2.45, "Li–S": 2.67, "Y–S": 2.7}, "neighbours": {"Li": "6 S (4 at 2.67 and 2 at 2.68 Å) [LiS₆ octahedron, angles 81 to 99°]", "Y": "6 S (2 at 2.70 and 4 at 2.73 Å) [YS₆ octahedron, angles 79 to 101°]", "V": "6 S at 2.45 Å [VS₆ octahedron]", "S1": "3 Li at 2.68 Å and 3 Y at 2.70 Å", "S2": "1 V at 2.45 Å, 2 Li at 2.67 Å and 2 Y at 2.73 Å"}, "shortest_distances_of_other_pairs_Å": {"Li–Y": 3.78, "Li–V": 3.78, "Li–Li": 3.83, "Y–Y": 3.83, "Y–V": 3.83}, "lowest_mixture_of_other_formulas": [{"formula": "LiYS2", "space_group": "R-3m", "share_of_atoms": 0.8, "formation_energy_eV_per_atom": -2.123, "structure_is_from": "the Materials Project"}, {"formula": "V5S8", "space_group": "C2/m", "share_of_atoms": 0.144, "formation_energy_eV_per_atom": -1.2, "structure_is_from": "the Materials Project"}, {"formula": "VS4", "space_group": "C2/c", "share_of_atoms": 0.056, "formation_energy_eV_per_atom": -0.657, "structure_is_from": "the Materials Project"}], "energy_above_that_mixture_meV_per_atom": 59}, "notes_on_the_results": {"notes": ["Through its 6 S, Li shares edges with 4 Li, 4 Y and 2 V, and corners with 6 Y. Through its 6 S, Y shares edges with 4 Li, 4 Y and 2 V, and corners with 6 Li. Through its 6 S, V shares edges with 6 Li and 6 Y.", "The formation energy is relative to bcc Li, hcp Y (ferromagnetic in r²SCAN, unlike the real metal; the moments lower that metal by about 40 meV per Y atom), bcc V and orthorhombic S₈.", "The magnetic order is undecided, since the states that were compared may fill their orbitals differently.", "In its magnetic order, a distortion shifts atoms by up to 0.02 Å, which is averaged out in the structure that is given. Before that averaging, V has 6 S (4 at 2.44 and 2 at 2.47 Å).", "Without a U, the gap in r²SCAN of a compound with moments on an open d shell can be several times too narrow."]}, "run_times": {"relaxation_and_ground_state": ["The learned potential PET-OMat, first guess at the structure, which DFT may not use (15 atoms): 7 s on 4 vCPUs (AMD EPYC).", "r²SCAN single point, 2 runs (15 atoms, spin-polarised): 15 s (3×3×3 k-mesh) and 33 s (5×5×5 k-mesh) on 4 vCPUs (Intel Xeon).", "r²SCAN single point, 2 runs (spin-polarised): 8 s (30 atoms, 32 k-points, light settings) and 11 s (15 atoms, 256 k-points) on 16 vCPUs.", "r²SCAN relaxation, 3 runs (spin-polarised): from 7 s (15 atoms, 5×5×5 k-mesh, 6 steps) to 2.6 min (60 atoms, 16 k-points, 5 steps) on 16 vCPUs, summing to 3.5 min.", "r²SCAN single point, 3 runs (15 atoms): from 5 s (4×4×4 k-mesh, light settings) to 19 s (128 k-points, spin-polarised) on 4 vCPUs (Intel Xeon), summing to 36 s.", "r²SCAN single point, 7 runs (spin-polarised): from 19 s (60 atoms, 16 k-points, light settings) to 6.2 min (60 atoms, 64 k-points) on 16 vCPUs, summing to 10 min.", "r²SCAN single point with band energies, 2 runs (60 atoms, 64 k-points, spin-polarised): 3.3 min (bands at 74 k-points) and 7.2 min (bands at 14 k-points) on 16 vCPUs.", "Together these used 6.7 vCPU-hours."]}}